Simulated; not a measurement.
{"formula": "Ti5Al2C2N", "space_group": "R-3m", "property": "Bader charges", "method": {"name": "r²SCAN, with Bader's analysis of the density", "program": "our DFT code", "known_error": "In our tests on over 100 crystals, our DFT code's and VASP's mean charges of an element differed by 0.01 e in the median, and by about 0.3 e at most, in perchlorates, where our DFT code's match a calculation with all the electrons."}, "notes": ["Sites are numbered by element in the order of the structure's list, and are given only where an element's atoms differ by 0.05 e or more.", "A Bader charge is not an oxidation state: in a salt it's usually smaller, and in an alloy it also counts how the atoms share the space.", "Our own script averages the atoms' charges, and gives any maximum of the density on a bond between two like atoms of a non-metal or metalloid to those atoms.", "Electrons between the atoms, as in an electride, count as an atom's unless the density has a maximum there."], "values": {"mean_charges_e": {"Ti": 1.49, "Al": -0.83, "C": -1.94, "N": -1.91}, "charges_of_unlike_sites_e": {"Ti1": 1.75, "Ti2": 1.38, "Ti3": 1.47}, "mean_basin_volumes_Å3": {"Ti": 9.6, "Al": 21.9, "C": 12.6, "N": 11.5}}, "structure": {"cell": {"a": 3.043, "c": 48.107}, "sites": [["Ti", "3a", 0, 0, 0], ["Ti", "6c", 0, 0, 0.1901], ["Ti", "6c", 0, 0, 0.2838], ["Al", "6c", 0, 0, 0.0968], ["C", "6c", 0, 0, 0.3602], ["N", "3b", 0, 0, 0.5]], "relaxed_in": "r²SCAN", "starting_structure": "a calculated one, made by putting other elements into a structure from the Materials Project or the Crystallography Open Database and relaxing it with the learned potential PET-OMat"}, "ground_state": {"method": "r²SCAN", "program": "our DFT code", "energy_above_hull_meV_per_atom": 7, "magnetic_order": "none"}, "run_times": {"this_property": ["Our DFT code, r²SCAN single point with Bader charges (10 atoms, 676 k-points): 20 s on 4 vCPUs (AMD EPYC)."]}}